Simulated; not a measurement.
{"formula": "Sr3ZnPdO6", "space_group": "R-3c", "property": "lattice thermal conductivity", "of": {"temperature_K": 600}, "method": {"name": "the phonons' Boltzmann equation with three-phonon, four-phonon and isotope scattering, and wave-like tunnelling between branches, on forces from r²SCAN", "program": "The DFT code, phono3py 4.13 and FourPhonon 1.3, with our own scripts for the force constants", "known_error": "In our tests near 300 K, some in PBEsol, crystals that were too anharmonic for this method or had imaginary modes came out at 0.3 to 4 times the measured value."}, "notes": ["The crystal is taken as perfectly ordered, and any mixing of its elements on one kind of site, as in a solid solution, would usually lower the conductivity, and greatly if their masses differ widely.", "Wavevectors q are in the reciprocal axes of the conventional cell.", "The remaining notes are on the crystal's structure and ground state.", "The gap of an oxide of Zn, Cd, In or tetravalent Sn in r²SCAN is often half the real one."], "caution": "Some of these results are doubtful; see the notes after them.", "values": {"conductivity_W_per_m_K": null}, "structure": {"cell": {"a": 9.607, "c": 11.12}, "sites": [["Sr", "18e", 0.3658, 0, 0.25], ["Zn", "6a", 0, 0, 0.25], ["Pd", "6b", 0, 0, 0], ["O", "36f", 0.0211, 0.1731, 0.3871]], "relaxed_in": "r²SCAN", "starting_structure": "a guess, made by putting other elements into another crystal's structure, and relaxing or resizing it with learned potentials"}, "ground_state": {"method": "r²SCAN", "program": "dft", "energy_above_hull_meV_per_atom": 0, "magnetic_order": "none"}, "notes_on_the_results": {"notes": ["The conductivity isn't settled, since at 600 K the calculated widths of its phonons are on average 10.0% of their frequencies, and we trust this perturbation theory only up to 8%. The fitted force constants give no imaginary phonon.", "The solution itself came to 1.52 W/(m K), as a mean over directions. That and the figures below may be far off, and count as no values. In our tests, crystals that were too anharmonic mostly came out at 0.4 to 0.9 times their measured conductivities, but CuI at 4 times. The force constants were fitted to the forces in 64 randomly displaced supercells, with Born charges found by perturbation theory with r²SCAN.", "By direction, the solution came to 1.28 W/(m K) in the plane of a and b, and 2.00 along c.", "The heat capacity is 2.92 MJ/(m³ K). In displacements as large as classical thermal motion's, the cubic forces are 21% of the harmonic ones. The strongest bonds set that figure, which says little of a loosely held atom. Over all the modes, most of which carry little heat, the phonons' widths are on average 10.0% of their frequencies. Four-phonon collisions make 21% of the scattering of those that carry the heat.", "Half of the heat is carried by phonons below 61 cm⁻¹, and nine tenths below 300, in a spectrum that reaches 637 and whose widest gap runs from 467 to 524. Half is carried by free paths of over 5.1 nm, in modes that hold 0.66% of the heat capacity. Half is carried by phonons that are faster than 3.0 km/s, and half by those that live longer than 1.5 ps. These medians follow whichever modes still carry the heat, so more scattering can raise them.", "By frequency, in steps of 100 cm⁻¹ from zero, the shares of the heat are 73, 12, 5, 3, 0 and 5%, with 1% above 600. By branch, counted from the lowest at each wavevector, the first 6 carry 16, 29, 25, 2, 1 and 0%, and the other 60 together 26%.", "These are the 8 modes with the largest shares of the heat on this mesh of 375 wavevectors, each with its number of equivalent wavevectors, its frequency, speed and lifetime, and their joint share: branch 3 at q = (1/5, 0, 0), ×6, 46 cm⁻¹, 5.7 km/s, 4.9 ps, 8.0%; branch 2 at q = (1/5, 0, 0), ×6, 26 cm⁻¹, 3.2 km/s, 8.5 ps, 4.5%; branch 2 at q = (1/5, 0, 1/5), ×6, 36 cm⁻¹, 3.6 km/s, 8.3 ps, 4.3%; branch 2 at q = (0, 1/5, 1/5), ×6, 36 cm⁻¹, 3.5 km/s, 6.3 ps, 3.3%; branch 3 at q = (0, 1/5, 1/5), ×6, 55 cm⁻¹, 5.3 km/s, 2.7 ps, 3.1%; branch 3 at q = (0, 0, 1/5), ×2, 38 cm⁻¹, 6.2 km/s, 5.2 ps, 2.6%; branch 1 at q = (1/5, 0, 1/5), ×6, 31 cm⁻¹, 3.1 km/s, 6.6 ps, 2.6%; branch 3 at q = (1/5, 0, 1/5), ×6, 55 cm⁻¹, 5.2 km/s, 1.7 ps, 1.9%. The modes nearest Γ also stand for the longer waves that the mesh misses, so their shares, and those of the lowest frequencies, depend on the mesh. The four-phonon rates are sampled at random, so the lifetime and share of a mode that is scattered mostly that way can be far off.", "It would be 16% higher without four-phonon scattering, the same with one isotope of each element, and the same by relaxation times. Tunnelling between modes gives 44% of it, or 0.67 W/(m K), which is left out of the shares of the heat above. Our own correction for the longest sound waves, which phono3py's mesh samples poorly, gives 8% of the conductivity. In grains of 100 nm, whose walls scatter every phonon, it is 1.43 W/(m K), or 94% as much. That includes 0.67 W/(m K) of tunnelling, which was calculated again with the walls' scattering added to the modes' widths. Of the heat in those grains, tunnelling aside, half is carried below 68 cm⁻¹ and nine tenths below 326, and the lowest three branches carry 67%. With tunnelling, the conductivity within such a grain is 1.20 W/(m K) along a, 1.20 along b and 1.90 along c. Tunnelling isn't calculated again for the mean values without four-phonon scattering and with one isotope of each element, but is held at 0.67 W/(m K).", "By the fitted force constants, the lowest optical mode at Γ is 106 cm⁻¹, moving the atoms mostly perpendicular to c, with 59% of its kinetic energy on Zn and 37% on Sr; and the lowest mode of the waves that double the cell, at q = (0, 1/2, 1), is 52 cm⁻¹, with 54% of its kinetic energy on O and 46% on Sr. A mode can be low because its atoms are heavy, so these shares needn't show which atom is held most loosely.", "At 600 K its phonons are strongly damped. Heat then also shifts their frequencies, which is left out, and can change the value by a third or more.", "A separate calculation of its harmonic spectrum, by frozen waves, found no imaginary mode at its own wavevectors."]}, "run_times": {"this_property": ["Drawing of randomly displaced supercells: 3 s on 4 vCPUs (AMD EPYC).", "r²SCAN single point, 56 runs: from 8 s (88 atoms, 4 k-points) to 33 s (110 atoms, 2×2×2 k-mesh) on 16 vCPUs (AMD EPYC), summing to 15 min.", "r²SCAN single point, 12 runs (66 atoms, 4 k-points): 17 to 29 s each on 4 vCPUs (AMD EPYC), summing to 4.0 min.", "r²SCAN DFPT permittivity and Born charges with their ground state (22 atoms, 54 k-points, further k-points of its own for the field's response): 19 s on 16 vCPUs (AMD EPYC).", "phono3py and FourPhonon, phonon Boltzmann transport with three-phonon scattering and randomly sampled four-phonon processes, after a fit of force constants to given forces (22 atoms, 375 three-phonon q-points): 4.9 min on 16 vCPUs (AMD EPYC).", "Together these used 5.7 vCPU-hours."]}}